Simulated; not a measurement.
{"formula": "Sb4Se3S3", "space_group": "P2_1/m", "property": "lattice thermal conductivity", "of": {"temperature_K": 600}, "method": {"name": "the phonons' Boltzmann equation with three-phonon, four-phonon and isotope scattering, and wave-like tunnelling between branches, on forces from r²SCAN+rVV10", "program": "The DFT code, phono3py 4.13 and FourPhonon 1.3, with our own scripts for the force constants", "known_error": "In our tests near 300 K, some in PBEsol, crystals that were too anharmonic for this method or had imaginary modes came out at 0.3 to 4 times the measured value."}, "notes": ["The conductivity is the ordered model's. Scattering by disorder is left out, so the disordered alloy's may be several times lower, above all where it mixes unlike masses.", "Wavevectors q are in the reciprocal axes of the conventional cell.", "The values leave out spin–orbit coupling.", "The remaining notes are on the crystal's structure and ground state.", "Without spin–orbit coupling, a narrow gap in r²SCAN+rVV10 of a compound of Sb, Te, Hg or Tl can be too wide as well as too narrow."], "caution": "Some of these results are doubtful; see the notes after them.", "structure": {"cell": {"a": 11.366, "b": 3.913, "c": 11.876, "beta": 91}, "sites": [["Sb", "2e", 0.0246, 0.25, 0.3555], ["Sb", "2e", 0.4655, 0.25, 0.858], ["Sb", "2e", 0.6762, 0.25, 0.5312], ["Sb", "2e", 0.8296, 0.25, 0.0269], ["Se", "2e", 0.443, 0.25, 0.3698], ["Se", "2e", 0.697, 0.25, 0.2094], ["Se", "2e", 0.817, 0.25, 0.7128], ["S", "2e", 0.0586, 0.25, 0.8836], ["S", "2e", 0.1237, 0.25, 0.5415], ["S", "2e", 0.3784, 0.25, 0.0462]], "relaxed_in": "r²SCAN+rVV10", "starting_structure": "an ordered model of a disordered alloy, made by putting other elements into a structure from the Materials Project or the Crystallography Open Database and relaxing it with the learned potential PET-OMat"}, "values": {"conductivity_W_per_m_K": null}, "ground_state": {"method": "r²SCAN+rVV10", "program": "dft", "energy_above_hull_meV_per_atom": 1, "magnetic_order": "none"}, "notes_on_the_results": {"notes": ["The conductivity isn't settled, since at 600 K the calculated widths of its phonons are on average 11.8% of their frequencies, and we trust this perturbation theory only up to 8%. The fitted force constants give no imaginary phonon.", "Much of the heat would pass by tunnelling between modes, which this method overestimates in a crystal of weakly bound layers, chains or molecules. The solution itself came to 0.71 W/(m K), as a mean over directions. That and the figures below may be far off, and count as no values. In our tests, crystals that were too anharmonic mostly came out at 0.4 to 0.9 times their measured conductivities, but CuI at 4 times. The force constants were fitted to the forces in 70 randomly displaced supercells, with Born charges found by perturbation theory with r²SCAN.", "By direction, the solution came to 0.56 W/(m K) along a, 1.24 along b and 0.34 along c. The lowest isn't settled, since much of it is tunnelling between modes, which this method overestimates across weakly bound layers or chains. The middle principal value, 0.56, may be too high, since 53% of it is tunnelling between modes, which this method overestimates across weakly bound chains or molecules.", "The heat capacity is 1.55 MJ/(m³ K). In displacements as large as classical thermal motion's, the cubic forces are 26% of the harmonic ones. The strongest bonds set that figure, which says little of a loosely held atom. Over all the modes, most of which carry little heat, the phonons' widths are on average 11.8% of their frequencies. Four-phonon collisions make 22% of the scattering of those that carry the heat.", "Half of the heat is carried by phonons below 27 cm⁻¹, and nine tenths below 87, in a spectrum that reaches 325. Half is carried by free paths of over 6.7 nm, in modes that hold 0.94% of the heat capacity. Half is carried by phonons that are faster than 1.6 km/s, and half by those that live longer than 4.3 ps. These medians follow whichever modes still carry the heat, so more scattering can raise them.", "By frequency, in steps of 20 cm⁻¹ from zero, the shares of the heat are 29, 38, 13, 9, 5, 1, 1 and 1%, with 4% above 160. By branch, counted from the lowest at each wavevector, the first 6 carry 17, 18, 19, 8, 5 and 3%, and the other 54 together 30%.", "These are the 8 modes with the largest shares of the heat on this mesh of 325 wavevectors, each with its number of equivalent wavevectors, its frequency, speed and lifetime, and their joint share: branch 3 at q = (0, 1/13, 0), ×2, 26 cm⁻¹, 3.7 km/s, 14 ps, 4.9%; branch 3 at q = (0, 1/13, 1/5), ×4, 27 cm⁻¹, 3.3 km/s, 11 ps, 4.5%; branch 3 at q = (0, 0, 1/5), ×2, 13 cm⁻¹, 2.3 km/s, 35 ps, 3.6%; branch 1 at q = (0, 0, 1/5), ×2, 6 cm⁻¹, 1.1 km/s, 82 ps, 2.0%; branch 2 at q = (0, 0, 1/5), ×2, 10 cm⁻¹, 1.7 km/s, 34 ps, 1.9%; branch 1 at q = (0, 1/13, 1/5), ×4, 14 cm⁻¹, 1.8 km/s, 14 ps, 1.7%; branch 2 at q = (1/5, 0, 0), ×2, 13 cm⁻¹, 2.0 km/s, 20 ps, 1.6%; branch 1 at q = (0, 1/13, 0), ×2, 9 cm⁻¹, 1.5 km/s, 27 ps, 1.5%. The modes nearest Γ also stand for the longer waves that the mesh misses, so their shares, and those of the lowest frequencies, depend on the mesh. The four-phonon rates are sampled at random, so the lifetime and share of a mode that is scattered mostly that way can be far off.", "It would be 20% higher without four-phonon scattering, the same with one isotope of each element, and 1% lower by relaxation times, which treat every collision as resisting the flow. Tunnelling between modes gives 41% of it, or 0.29 W/(m K), which is left out of the shares of the heat above. Tunnelling isn't calculated again for any figure in grains, with one isotope or without four-phonon scattering. Our own correction for the longest sound waves, which phono3py's mesh samples poorly, gives 8% of the conductivity. In grains of 100 nm, whose walls scatter every phonon, it is 0.65 W/(m K), or 92% as much.", "At 600 K its phonons are strongly damped. Heat then also shifts their frequencies, which is left out, and can change the value by a third or more.", "A separate calculation of its harmonic spectrum, by frozen waves, found no imaginary mode at its own wavevectors."]}, "run_times": {"this_property": ["Drawing of randomly displaced supercells: 1 s on 4 vCPUs (Intel Xeon).", "r²SCAN+rVV10 single point, 74 runs: from 13 s (60 atoms, 5 k-points) to 95 s (100 atoms, 4 k-points) on 16 vCPUs, summing to 39 min.", "r²SCAN DFPT permittivity and Born charges with their ground state (20 atoms, 48 k-points, 48-point k-mesh for the density and further k-points of its own for the field's response): 2.4 min on 16 vCPUs (AMD EPYC).", "phono3py and FourPhonon, phonon Boltzmann transport with three-phonon scattering and randomly sampled four-phonon processes, after a fit of force constants to given forces (20 atoms, 325 three-phonon q-points): 5.3 min on 16 vCPUs (Intel Xeon).", "Together these used 12 vCPU-hours."]}}